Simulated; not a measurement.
{"formula": "Tl3TiOF5", "space_group": "P1", "property": "band gap", "method": {"name": "HSE06, without phonons or spin–orbit coupling, but for the values that name the coupling", "program": "dft"}, "notes": ["HSE06's band edges were sought on its k-mesh, at points where the ground state's bands lie at or near their edges, and where its own levels pointed to a narrower gap. So a place that symmetry doesn't fix is usually taken from those bands, and is only rough.", "The change that spin–orbit coupling makes to the gap is from HSE06 made self-consistent with it.", "In our tests on five halides of Tl or Pb, HSE06's gap with the coupling was 0.4 to 1.0 eV narrower than the measured one.", "Coordinates of k are in the reciprocal axes of the conventional cell."], "values": {"band_gap_eV": 4.5, "gap_type": "indirect", "valence_top_at": "zone-boundary point k = (0, 0.5, 0)", "conduction_bottom_at": "near k = (0.49, 0.26, −0.25)", "least_direct_gap_eV": 4.92, "least_direct_gap_at": "zone-boundary point k = (0, 0.5, 0)", "band_gap_with_spin_orbit_eV": 4.33, "least_direct_gap_with_spin_orbit_eV": 4.76}, "structure": {"cell": {"a": 6.014, "b": 6.119, "c": 6.61, "alpha": 64.4, "beta": 63.58, "gamma": 60.93}, "sites": [["Tl", "1a", 0, 0, 0], ["Tl", "1a", 0.2285, 0.2534, 0.2861], ["Tl", "1a", 0.477, 0.52, 0.5585], ["Ti", "1a", 0.7595, 0.7709, 0.7658], ["O", "1a", 1.0018, 0.9044, 0.6442], ["F", "1a", 0.4627, 0.606, 0.916], ["F", "1a", 0.4771, 0.046, 0.9048], ["F", "1a", 0.6192, 0.9245, 0.505], ["F", "1a", 0.8355, 0.5791, 0.0596], ["F", "1a", 0.9813, 0.4615, 0.6578]], "relaxed_in": "r²SCAN", "starting_structure": "a guess, made by putting other elements into another crystal's structure, and relaxing or resizing it with learned potentials"}, "ground_state": {"method": "r²SCAN", "program": "dft", "energy_above_hull_meV_per_atom": 0, "band_gap_eV": 3.76, "band_gap_with_spin_orbit_eV": 3.64, "magnetic_order": "none"}, "notes_on_the_results": {"on_the_method": {"known_error": "In our tests on 35 oxides of early transition metals to which it gave over 4 eV, HSE06's gap was always wider than the measured one, mostly an edge of absorption, by 1.0 eV on average."}}, "run_times": {"this_property": ["HSE06 single point with band energies (10 atoms, 3×3×3 k-mesh, bands at 9 k-points): 9 s on 16 vCPUs (AMD EPYC).", "HSE06 single point with band energies, 2 runs (10 atoms, 3×3×3 k-mesh): 26 s (bands at 6 k-points) and 44 s (bands at 2 k-points) on 16 vCPUs (Intel Xeon).", "HSE06+SOC single point with band energies (10 atoms, 3×3×3 k-mesh, bands at 2 k-points): 2.5 min on 16 vCPUs (Intel Xeon).", "Together these used 60 vCPU-minutes."]}}